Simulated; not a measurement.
{"formula": "RaMnF5", "space_group": "P2_12_12_1", "property": "orbital make-up of the electronic states", "method": {"name": "r²SCAN+U (U = 1.7 eV on Mn), with Löwdin's projections of the states", "program": "our DFT code", "known_error": "In our tests on eleven compounds of Cr to Ni, VASP's U, which acts on other orbitals than our DFT code's, gave the d states 1 to 9 points more of the valence edge, in one made the lowest empty state another band's, and moved the d states' centre up by up to 0.4 eV and the anion's p down by up to 0.6 in the five where those were compared, while another choice of orbitals often changes a share by 10 to 60% of itself."}, "notes": ["Our DFT code projects the states on free atoms' orbitals, made orthogonal by Löwdin's method, and our own script averages over energy, so counts and shares are approximate.", "A shell's centre is the mean energy of the middle 80% of its filled states, over all its element's atoms, and its marks are the means around their 10% and 90% points. Its count includes its share of the bonds, so a formally empty shell has one too.", "What a shell has below the lowest energy that is counted, as in the 2s bands of N, O and F, is left out, so its count can be short.", "Energies are from the valence-band top, and states are counted down to −12 eV. A shell may have gaps between its marks, so its centre is a mean and needn't be a level. Weight in a distant band can pull a mark far out, and the centre too.", "The U lowers the filled states of the shell that it acts on and raises the empty ones, so these figures depend on its size.", "The shares of the highest filled and the lowest empty state are means over any states that are degenerate with them. Those within 0.3 eV can differ, since a flatter band nearby can outweigh that state.", "The rest of the states lies in shells that aren't named, such as most elements' outer s, or in no orbital, as between the atoms. Most metals' empty p shells aren't projected on, so their neighbours' counts and shares take in part of that weight.", "The empty d shell of Ra is projected on for the shares, and not for the counts.", "The d shell of Ra is wide enough to take in part of the neighbours' states, so its weight in the filled states can be too high.", "The values leave out spin–orbit coupling.", "The remaining notes are on the crystal's structure and ground state.", "Rough estimates, from structures that learned potentials relaxed, put some other structures of this formula higher, and DFT didn't calculate them.", "Nearly all the compounds of Ra from which the hull is built are copies of like elements' compounds, so a missing competing phase is likelier than usual.", "In our tests on five chlorides and bromides, the gap in r²SCAN with a U was up to 1.5 eV too narrow. We have tested no fluoride, whose gap may be several eV too narrow.", "r²SCAN+U can choose the wrong magnetic order, or give one to a crystal that really has none."], "caution": "The crystal's structure or ground state is in some doubt; see the notes after the results.", "values": {"filled_shells": {"Mn 3d": {"electrons_per_atom": 4.8, "centre_eV": -3.77, "lower_mark_eV": -5.9, "upper_mark_eV": -1.0}, "F 2p": {"electrons_per_atom": 5.7, "centre_eV": -3.69, "lower_mark_eV": -5.5, "upper_mark_eV": -2.3}}, "shares_within_0.3_eV_of_the_valence_band_top_percent": {"Mn 3d": 52, "F 2p": 44, "Ra 6d": 1, "the rest": 3}, "shares_within_0.3_eV_of_the_conduction_band_bottom_percent": {"Mn 3d": 63, "F 2p": 33, "Ra 6d": 1, "the rest": 4}, "shares_of_the_highest_filled_state_percent": {"Mn 3d": 51, "F 2p": 46, "the rest": 3}, "shares_of_the_lowest_empty_state_percent": {"Mn 3d": 63, "F 2p": 31, "Ra 6d": 1, "the rest": 4}, "other_spins_edge_below_the_valence_band_top_eV": 2.28, "other_spins_edge_above_the_conduction_band_bottom_eV": 1.94, "top_and_bottom_have_opposite_spins": false}, "structure": {"cell": {"a": 4.925, "b": 5.933, "c": 14.403}, "sites": [["Ra", "4a", 0.2337, 0.1352, 0.1605], ["Mn", "4a", 0.1577, 0.1212, 0.4161], ["F", "4a", 0.0037, 0.895, 0.4859], ["F", "4a", 0.0529, 0.8717, 0.0001], ["F", "4a", 0.1412, 0.6254, 0.1632], ["F", "4a", 0.1965, 0.119, 0.8245], ["F", "4a", 0.2066, 0.6422, 0.8441]], "relaxed_in": "r²SCAN+U (U = 1.7 eV on Mn)", "starting_structure": "a guess, made by putting other elements into another crystal's structure, with its cell estimated from like compounds, by learned potentials and a fit to DFT's volumes"}, "ground_state": {"method": "r²SCAN+U", "program": "our DFT code", "energy_above_hull_meV_per_atom": 0, "magnetic_order": "ferromagnetic", "kind_of_order_is_decided_in_this_method": false}, "notes_on_the_results": {"notes": ["The remaining notes are on the crystal's structure and ground state.", "The magnetic order is undecided, since the lowest states are too close to rank with confidence.", "The gap depends on the order: in r²SCAN+U and on the same k-points, another state, with opposed spins and no net moment, has a gap that is 0.09 eV wider.", "The electrons with a U may settle in several states, and this is the lowest that a search found in this cell."]}, "run_times": {"this_property": ["Our DFT code, r²SCAN+U single point with density of states, 2 runs (28 atoms, 75 k-points, 440-point k-mesh for the density of states, spin-polarised): 6.3 to 7.5 min each on 16 vCPUs (Intel Xeon).", "Of these, the runs added for the analysis of the shells (methods run: r²SCAN+U) used 1.7 vCPU-hours.", "Of these, the runs added for the analysis of the band edges (methods run: r²SCAN+U) used 2.0 vCPU-hours.", "A calculation may also rest on runs that weren't added for it."]}}